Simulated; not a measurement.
{"formula": "Cu2HgSiSe3S", "space_group": "Cm", "property": "band gap under pressure", "method": {"name": "r²SCAN, from cells of slightly less and more volume with the shape and atoms relaxed, at 0 K", "program": "dft", "known_error": "In our tests of r²SCAN on nine mostly stiff crystals without moments, the gap's dE/d ln V was on average 1.0 eV from the measured one and its dE/dP 7 meV per GPa, though a soft crystal's error per GPa can be many times that."}, "notes": ["The remaining notes are on the crystal's structure and ground state.", "The ground state's two gaps alone don't show whether spin–orbit coupling has inverted the bands.", "r²SCAN puts Cu's and Ag's filled d levels too high, so such a compound's gap is typically 0.6 to 1.1 eV too narrow, and can close."], "caution": "Some of these results are doubtful; see the notes after them.", "values": {"gap_slope_with_pressure_meV_per_GPa": 35.2, "gap_slope_with_log_volume_eV": -2.43, "least_direct_gap_slope_with_log_volume_eV": -2.43, "hydrostatic_bulk_modulus_GPa": 69.0}, "structure": {"cell": {"a": 8.026, "b": 8.051, "c": 6.669, "beta": 126.51}, "sites": [["Cu", "4b", 0, 0.2351, 0], ["Hg", "2a", 0.501, 0, 0.4883], ["Si", "2a", 1.0006, 0, 0.4774], ["Se", "2a", 0.6435, 0, 0.2122], ["Se", "4b", 0.1289, 0.2204, 0.7511], ["S", "2a", 0.0912, 0, 0.2314]], "relaxed_in": "r²SCAN", "starting_structure": "a calculated one from the Open Quantum Materials Database"}, "ground_state": {"method": "r²SCAN", "program": "dft", "energy_above_hull_meV_per_atom": 11, "band_gap_eV": 0.37, "band_gap_with_spin_orbit_eV": 0.35, "magnetic_order": "none"}, "notes_on_the_results": {"notes": ["With 1% less and more volume (steps of 0.01 in ln V), and the shape and atoms relaxed, the pressure changes by +0.71 and −0.67 GPa, which is a bulk modulus of 69.0 GPa. Each 1% of volume changes a by 0.33%, b by 0.29% and c by 0.35%, and the angles too.", "The r²SCAN gap changes by +24 meV when squeezed and by −24 meV when stretched, so dE/d ln V is −2.43 eV and dE/dP is 35.2 meV per GPa.", "The gap stays direct, so the least direct gap has nearly the same slope.", "Spin–orbit coupling may invert the bands, and these values, which leave it out, could then be far off."]}, "run_times": {"this_property": ["r²SCAN relaxation in a fixed cell, 7 runs (8 atoms, 245 k-points): from 9 s (1 step) to 30 s (6 steps) on 16 vCPUs (AMD EPYC), summing to 2.4 min.", "r²SCAN single point with band energies, 3 runs (8 atoms, 128 k-points, bands at 73 k-points): 16 to 17 s each on 4 vCPUs (AMD EPYC), summing to 49 s.", "Together these used 42 vCPU-minutes."]}}